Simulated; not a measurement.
{"formula": "Rb2NbOCl5", "space_group": "I4mm", "property": "orbital make-up of the electronic states", "method": {"name": "r²SCAN+rVV10, with Löwdin's projections of the states", "program": "our DFT code", "known_error": "In our tests on 61 crystals, our DFT code and VASP agreed within 0.05 eV on a centre and 1 point on a share nine times in ten, but another choice of orbitals often changes a share by 10 to 60% of itself, and typically moves a centre by 0.1 eV, or by 0.3 for an early metal's d and 0.7 for a metal's p."}, "notes": ["Our DFT code projects the states on free atoms' orbitals, made orthogonal by Löwdin's method, and our own script averages over energy, so counts and shares are approximate.", "A shell's centre is the mean energy of the middle 80% of its filled states, over all its element's atoms, and its marks are the means around their 10% and 90% points. Its count includes its share of the bonds, so a formally empty shell has one too.", "What a shell has below the lowest energy that is counted, as in the 2s bands of N, O and F, is left out, so its count can be short.", "Energies are from the valence-band top, and states are counted down to −12 eV, or −17 for Rb 4p. A shell may have gaps between its marks, so its centre is a mean and needn't be a level. Weight in a distant band can pull a mark far out, and the centre too.", "The shares of the highest filled and the lowest empty state are means over any states that are degenerate with them. Those within 0.3 eV can differ, since a flatter band nearby can outweigh that state.", "The rest of the states lies in shells that aren't named, such as most elements' outer s, or in no orbital, as between the atoms. Most metals' empty p shells aren't projected on, so their neighbours' counts and shares take in part of that weight.", "These states are calculated without spin–orbit coupling, which would split Rb 4p.", "The remaining notes are on the crystal's structure and ground state.", "The gap of a halide in r²SCAN+rVV10 is typically 25 to 35% too narrow, by our tests."], "values": {"filled_shells": {"Rb 4p": {"electrons_per_atom": 6.0, "centre_eV": -8.83, "lower_mark_eV": -8.9, "upper_mark_eV": -8.8}, "Nb 4d": {"electrons_per_atom": 2.9, "centre_eV": -3.28, "lower_mark_eV": -3.6, "upper_mark_eV": -2.7}, "O 2p": {"electrons_per_atom": 4.6, "centre_eV": -2.59, "lower_mark_eV": -3.5, "upper_mark_eV": -1.1}, "Cl 3p": {"electrons_per_atom": 5.5, "centre_eV": -1.67, "lower_mark_eV": -3.3, "upper_mark_eV": -0.3}}, "shares_within_0.3_eV_of_the_valence_band_top_percent": {"Cl 3p": 96, "O 2p": 3, "the rest": 1}, "shares_within_0.3_eV_of_the_conduction_band_bottom_percent": {"Nb 4d": 74, "Cl 3p": 21, "the rest": 5}, "shares_of_the_highest_filled_state_percent": {"Cl 3p": 98, "O 2p": 1, "the rest": 1}, "shares_of_the_lowest_empty_state_percent": {"Nb 4d": 77, "Cl 3p": 16, "the rest": 7}}, "structure": {"cell": {"a": 6.874, "c": 10.078}, "sites": [["Rb", "4b", 0, 0.5, 0], ["Nb", "2a", 0, 0, 0.229], ["O", "2a", 0, 0, 0.058], ["Cl", "2a", 0, 0, 0.4899], ["Cl", "8c", 0.2473, 0.2473, 0.2525]], "relaxed_in": "r²SCAN+rVV10", "starting_structure": "a calculated one from the Alexandria database"}, "ground_state": {"method": "r²SCAN+rVV10", "program": "our DFT code", "energy_above_hull_meV_per_atom": 0, "magnetic_order": "none"}, "notes_on_the_results": {"notes": ["The highest energy at which Rb 4p holds most of the states is −8.69 eV, and the next band begins 4.65 eV above that."]}, "run_times": {"this_property": ["Our DFT code, r²SCAN+rVV10 single point with density of states (9 atoms, 5×5×5 k-mesh, 11×11×11 k-mesh for the density of states): 34 s on 16 vCPUs (Intel Xeon)."]}}